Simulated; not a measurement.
{"material": "amorphous In₄₆Ga₂₄Zn₂₀Sn₁₀ oxide", "nominal_atomic_percent": {"Ga": 9.8, "In": 18.78, "O": 59.18, "Sn": 4.08, "Zn": 8.16}, "how_its_cells_were_made": "The learned potential PET-MAD-S 1.6 cooled 6 melts of about 98 atoms (starting temperature 3200 to 3700 K) at 72 to 220 K/ps, with its pressure corrected to DFT's, to 45% of their starting temperature, and then to 300 K in a few ps. VASP, in r²SCAN+rVV10 without spin, then relaxed each glass's atoms and volume at 0 K. Springs kept the hot anions from pairing. So fast a quench leaves more disorder than a real glass has, and the composition may really crystallise or unmix.", "cell": "Number 2 of 6. One cell's values scatter about the glass's.", "atoms_in_the_cell": {"Ga": 9, "In": 19, "O": 58, "Sn": 4, "Zn": 8}, "structure": {"method": "A learned potential's quench, last relaxed in r²SCAN+rVV10 by our DFT code.", "cubic_cell_side_angstrom": 10.772, "positions_angstrom": {"Ga": [[4.6, 4.14, 9.51], [0.73, 3.95, 0.21], [1.85, 9.59, 9.3], [1.46, 10.13, 3.7], [6.78, 2.13, 3.14], [3.87, 1.03, 10.35], [1.14, 6.08, 2.23], [10.6, 7.77, 8.76], [5.05, 6.57, 6.62]], "In": [[3.02, 8.92, 1.49], [2.7, 1.04, 7.15], [10.0, 2.19, 6.27], [2.52, 8.24, 6.34], [8.09, 4.25, 0.52], [9.76, 2.22, 2.74], [1.78, 2.81, 4.33], [6.82, 0.56, 0.51], [5.56, 10.41, 6.52], [2.33, 5.02, 7.19], [9.77, 1.52, 9.74], [6.96, 2.74, 8.39], [3.5, 6.08, 4.04], [8.03, 7.41, 6.19], [3.74, 3.81, 1.72], [9.92, 9.65, 1.01], [8.07, 9.98, 8.28], [10.71, 5.44, 5.0], [7.29, 6.53, 9.16]], "O": [[5.3, 10.71, 9.94], [1.0, 9.48, 2.03], [8.74, 3.31, 7.51], [3.62, 9.8, 7.42], [1.01, 8.91, 7.76], [0.74, 6.2, 8.56], [8.82, 7.98, 8.4], [2.77, 3.13, 6.2], [0.08, 3.29, 9.39], [2.86, 4.51, 9.08], [9.8, 0.48, 7.94], [2.34, 0.64, 9.24], [10.37, 6.33, 3.16], [1.06, 1.16, 3.26], [4.14, 5.46, 0.3], [10.49, 3.4, 4.36], [10.0, 3.7, 1.27], [0.98, 1.03, 6.06], [10.4, 0.94, 0.84], [8.05, 0.83, 2.47], [4.32, 1.09, 5.78], [5.59, 1.35, 2.02], [7.47, 6.62, 4.32], [7.66, 3.61, 2.52], [6.43, 4.55, 9.69], [8.8, 8.94, 2.64], [5.05, 3.17, 7.75], [7.52, 6.22, 1.25], [2.57, 7.19, 2.54], [3.82, 2.68, 3.61], [1.87, 6.27, 5.52], [0.26, 8.92, 10.17], [8.98, 5.45, 9.7], [5.08, 8.37, 1.97], [0.46, 4.05, 6.73], [4.56, 2.69, 10.68], [6.5, 3.01, 4.75], [8.35, 10.22, 10.4], [5.11, 5.32, 2.75], [3.34, 9.94, 3.57], [6.7, 6.12, 7.19], [2.1, 4.67, 3.16], [2.02, 2.91, 0.95], [8.86, 9.31, 5.84], [5.86, 7.57, 10.14], [4.42, 7.72, 5.23], [4.6, 5.07, 5.56], [3.58, 6.84, 7.69], [3.19, 0.25, 1.1], [3.03, 8.41, 10.14], [9.55, 6.07, 6.57], [6.36, 8.8, 7.56], [1.04, 9.13, 5.12], [6.36, 10.13, 4.53], [6.96, 0.82, 7.54], [7.84, 2.25, 10.31], [9.21, 1.1, 4.67], [1.14, 5.73, 0.45]], "Sn": [[10.03, 4.78, 8.15], [4.74, 3.05, 5.69], [5.56, 6.63, 1.15], [8.29, 10.22, 4.1]], "Zn": [[8.58, 6.98, 2.76], [6.77, 4.89, 3.85], [10.7, 10.07, 6.44], [1.48, 1.09, 1.3], [4.85, 8.9, 9.11], [2.57, 6.34, 9.94], [4.02, 0.83, 2.98], [5.07, 8.89, 3.81]]}}, "density": {"method": "The volume that VASP's r²SCAN+rVV10 gave after the learned potential's quench.", "known_error": "It was 4% from the measured density (root mean square) in 45 oxide glasses and dense films.", "g_per_cm3": 6.29}, "thermal_conductivity": {"method": "Calculated by the harmonic theory of Allen and Feldman, in r²SCAN+rVV10 without spin, by our plane-wave PAW DFT code. That relaxed the cell's atoms again at its volume, to 0.003 eV/Å, and found its force constants by perturbation theory, at 500 eV and Γ. They were interpolated to 4×4×4 wavevectors, with the long-ranged forces of the Born charges. A mode's diffusivity sums its couplings to the others by the heat flux, and we gave that sum's delta function a Gaussian's standard deviation of 1 meV, which is four spacings of the lower half of the modes. The modes have Bose–Einstein statistics, and the structure is frozen at every temperature. Anharmonicity, the long free paths of sound waves, any electrons' heat and a film's interfaces are left out.", "known_error": "It usually reads low, and it failed its check on films. For about 55 bulk oxide glasses at room temperature, it gave a median 0.8 of the measured value, and 0.65 to 1.1 for eight in ten. About a quarter of those were measured as diffusivities, which we multiplied by our own heat capacities. For 19 oxide and nitride films the median was 0.8 too, but that range was 0.5 to 1.6, and it predicted the changes between one laboratory's films no better than assuming none. In–Zn and In–Ga–Zn oxides read 0.45 to 0.75, and no oxide of Hf or Zr could be checked. Other temperatures are nearly unchecked, and the cold values can be much lower still, as Si₃N₄'s was at 100 K.", "at_300_k_w_per_m_k": 0.785, "along_x_y_and_z_at_300_k_w_per_m_k": [0.801, 0.756, 0.799], "by_temperature_w_per_m_k": {"100 K": 0.453, "150 K": 0.587, "200 K": 0.678, "250 K": 0.741, "300 K": 0.785, "400 K": 0.838, "500 K": 0.867, "600 K": 0.885}}, "dielectric_response": {"method": "Perturbation theory in r²SCAN+rVV10 by our DFT code, on a shifted 2×2×2 mesh, with the ions' part from the harmonic modes at Γ. One soft mode can dominate that part in a cell.", "known_error": "These weren't themselves checked against measurements. In 356 oxide cells both constants were a median 2% above those of a method in VASP, whose static constant erred by about 25% against measured oxides. That one was 1.6 to 1.8 times too high for five of nine films with much La or Zr, and only 0.4 to 0.6 of the four highest measured constants, those of Nb₂O₅, SrTa₂O₆, LaLuO₃ and a bismuth borate.", "electronic_dielectric_constant": 4.22, "static_dielectric_constant": 15.5, "mean_born_charges_e": {"Ga": 2.85, "In": 3.25, "O": -2.08, "Sn": 3.89, "Zn": 2.24}}, "notes_on_the_results": {"remarks": ["2 of the 6 melts showed Bragg peaks at first, and ended amorphous only when cooled again, faster."]}, "run_times": ["r²SCAN+rVV10 relaxation, perturbation theory with a field and Allen–Feldman sums in our DFT code (98 atoms): 623 s on 16 vCPUs (AMD EPYC)."]}